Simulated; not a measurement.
{"formula": "TlCu2MnS4", "space_group": "I-42m", "property": "plasma frequency and Fermi velocity", "method": {"name": "r²SCAN", "program": "The DFT code and BoltzTraP2 26.3.1", "known_error": "In our tests on 28 metals, its plasma frequencies missed the measured ones by 13% in the median and were mostly too high, most of all in the magnets Fe and FeSn, at 1.7 and 2.6 times the measured."}, "notes": ["BoltzTraP2 interpolated the bands from 153 irreducible k-points. The sums over the Fermi surface are at 300 K, without spin–orbit coupling. The plasma frequency is Drude's, unscreened. All electrons are taken to have one mean free path λ, which isn't calculated. Correlations that make electrons heavier are left out.", "These are the figures of the magnetic order that is given, and can change much with that order.", "The remaining notes are on the crystal's structure and ground state.", "Without a U, r²SCAN can turn an insulating sulfide or selenide with moments into a metal, as r²SCAN did GaV₄S₈ in our tests, though most such metals had no gap in HSE06 either.", "r²SCAN can give a metal moments that are too large, or that the real one lacks, and can choose the wrong order."], "caution": "The crystal's structure or ground state is in some doubt; see the notes after the results.", "structure": {"cell": {"a": 5.487, "c": 10.889}, "sites": [["Tl", "2a", 0, 0, 0], ["Cu", "4d", 0, 0.5, 0.25], ["Mn", "2b", 0, 0, 0.5], ["S", "8i", 0.2325, 0.2325, 0.3611]], "relaxed_in": "r²SCAN", "starting_structure": "a calculated one from the Alexandria database"}, "values": {"plasma_frequency_eV": 2.35, "rms_fermi_velocity_1e5_m_per_s": 3.36, "resistivity_times_mean_free_path_1e-16_ohm_m2": 33.0, "lowest_plasma_frequency_eV": 2.23, "highest_plasma_frequency_eV": 2.58, "resistivity_times_mean_free_path_along_best_axis_1e-16_ohm_m2": 28.0, "resistivity_times_mean_free_path_along_worst_axis_1e-16_ohm_m2": 36.3, "spin_polarisation_of_current_percent": 100}, "ground_state": {"method": "r²SCAN", "program": "dft", "energy_above_hull_meV_per_atom": 30, "magnetic_order": "ferromagnetic"}, "notes_on_the_results": {"notes": ["The plasma frequency is 2.23 eV in the ab plane and 2.58 along c, with a root mean square of 2.35.", "The resistivity times λ is 36.3 × 10⁻¹⁶ Ω m² in the ab plane and 28.0 along c, with a harmonic mean of 33.0.", "The mean plasma frequency is 2.35 eV for the majority spin and 0.00 eV for the minority spin, which add in squares. In these sums the two spins have 0.38 and 0.00 states per eV and atom. With one relaxation time, the current's spin polarisation is 100%, in favour of the majority spin.", "The remaining notes are on the crystal's structure and ground state.", "The Mn ions lie on a symmetry axis and, by a rough count from the net moment, may have their d level partly filled. Uniform strains that split it led to no clearly lower state, but no run started from a Jahn–Teller distortion that alternates from ion to ion. So r²SCAN could have missed a gap that needs such a distortion, or an order of the orbitals or charges."]}, "run_times": {"this_property": ["r²SCAN single point with band energies, 3 runs (8 atoms, 600 k-points, spin-polarised): from 18 s (bands at 50 k-points) to 64 s (bands at 320 k-points) on 16 vCPUs (Intel Xeon), summing to 1.8 min.", "BoltzTraP2, band interpolation and Boltzmann transport, 2 runs (8 atoms, 8 bands): 3 s (50 irreducible k-points) and 3 s (153 irreducible k-points) on 4 vCPUs (AMD EPYC).", "Together these used 29 vCPU-minutes."]}}